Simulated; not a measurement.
{"formula": "Hg2SnBr2", "space_group": "R-3m", "property": "Mössbauer parameters", "of": {"nucleus": "119Sn"}, "method": {"name": "r²SCAN+rVV10", "program": "dft", "known_error": "In our tests its isomer shifts missed 27 measured ones by 0.12 mm/s on average, and its splittings were typically a quarter off, and too large for tin(II)."}, "notes": ["The parameters are for atoms at rest. Velocities are for the γ ray of 23.87 keV. The splitting has the sign of eQVzz, for the excited level's tabulated quadrupole moment Q of −132 mb (Stone, IAEA, INDC(NDS)-0833, 2021).", "The isomer shift is against CaSnO₃ or SnO₂, from the density at the nucleus by a straight line that is fitted to the measured shifts of 27 sites. How well it ranks similar crystals hasn't been tested.", "Spin–orbit coupling is left out, which can move the gradients at and beside Hg and Sn. In our tests it moved some heavy elements' by next to nothing, and Bi's in Bi₂Se₃ by over half.", "The remaining notes are on the crystal's structure and ground state.", "The gap in r²SCAN+rVV10 is typically 20 to 30% too narrow, by our tests."], "structure": {"cell": {"a": 4.178, "c": 33.563}, "sites": [["Hg", "6c", 0, 0, 0.1364], ["Sn", "3a", 0, 0, 0], ["Br", "6c", 0, 0, 0.3856]], "relaxed_in": "r²SCAN+rVV10", "starting_structure": "a calculated one from the Alexandria database"}, "values": {"sites": {"Sn": {"isomer_shift_mm_per_s": 4.23, "quadrupole_splitting_mm_per_s": -0.13, "Vzz_1e21_V_per_m2": 1.59, "asymmetry": 0, "Vzz_axis": "along c"}}}, "ground_state": {"method": "r²SCAN+rVV10", "program": "dft", "energy_above_hull_meV_per_atom": 135, "magnetic_order": "none"}, "notes_on_the_results": {"notes": ["By Löwdin's projections, Sn's valence shell holds 1.98 s and 1.49 p electrons, of which the p orbital along the axis of Vzz holds 0.49 electrons, and the two across it 0.50 each on average. These counts move charge from anions to cations, so they compare only between sites with like neighbours, and to about 0.03 electron. In our tests an imbalance of under 0.2 electron followed the gradient poorly. In a few test crystals an s electron was worth about +3.6 mm/s of shift, and a p electron −0.4."]}, "run_times": {"this_property": ["r²SCAN+rVV10 single point with electric field gradients (5 atoms, 338 k-points): 19 s on 4 vCPUs (Intel Xeon).", "r²SCAN+rVV10 single point (5 atoms, 338 k-points): 22 s on 4 vCPUs (Intel Xeon).", "Together these used 2.7 vCPU-minutes."]}}